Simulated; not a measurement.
{"property": "hyperfine couplings of a paramagnetic defect, as ESR and ENDOR would see them", "host": "α-Al₂O₃", "formula": "Al2O3", "defect": "an interstitial Ru", "symbol": "Ru_i", "charge": 3, "spin_S": "1/2", "method": "Every coupling is calculated by DFT, and not measured, in the plane-wave PAW program VASP 6.6.1 (a patched build), with the tensors as in Szász, Hornos, Marsman and Gali (Phys. Rev. B 88, 075202). Each is under its method's name: the screened hybrid HSE06; DD-PBE0, an unscreened hybrid with a share of 1/ε∞ = 0.322 of exact exchange (with ε∞ from r²SCAN in our DFT code); the meta-GGA r²SCAN; or the GGA PBEsol. With less exact exchange a trapped carrier tends to spread further. The cell has 190 sites, on r²SCAN's lattice from our DFT code, with the Γ point alone, a cutoff of 400 eV and the PAW files Al_GW, O and Ru_sv_GW. The starting structure and the spin came from an earlier search over sites, shapes and spins, in r²SCAN and HSE06 in our DFT code. HSE06 relaxed it at that spin, aiming at forces under 0.05 eV/Å. Each method was then made self-consistent at that one structure and spin, from HSE06's orbitals. The contact term includes VASP's perturbative term for the core's polarisation at O and Ru, which VASP finds with a GGA's potential in every method. It leaves out the frozen core's polarisation at Al. The calculation is scalar-relativistic, with no spin–orbit coupling, and so has no g shift and no orbital term. It has no vibrations either. Nuclear spins, moments and abundances are from EasySpin's table, after Stone (IAEA INDC(NDS)-0658 and 0650).", "lab_check": "For transition-metal guests' own nuclei, the method missed its check against 28 measured couplings: HSE06's median error in a coupling's size was 39%, with 8 within 30%. DD-PBE0's was 39%, r²SCAN's 51% and PBEsol's 48%. Even the 16 d³ and d⁵ ions of V to Fe, which have little orbital moment, were all too small in size in HSE06, by 30 to 57%. The 5 d⁷ and d⁸ ions of Co, Ni and Cu, whose orbital term is left out, were all too large, by 15 to 216%. For nuclei other than transition-metal guests' own, the method passed its check against 73 measured couplings of 45 centres: HSE06's median error in a coupling's size was 7%, with 65 within 30%. DD-PBE0's was 7%, r²SCAN's 10% and PBEsol's 19%. HSE06's median error in 16 measured quadrupole couplings' sizes was 8%, and 58 of 71 centres had the point group of their source's model. Signs weren't checked, and many of the measured values were read from abstracts or from others' tables. Another 8 measured centres have no finished calculation.", "known_error": "In tests in HSE06 on a few centres, the largest coupling of the atom with the most spin changed by up to 7% in a cell twice as large (5 centres, in SiC, AlN, Si₃N₄ and HfO₂), by up to 3% with a higher cutoff and finer grids (9 centres), and by under 1% when relaxed further (10). In the first two of those tests, weaker couplings changed by up to 11% and 6%. All of those were at the Γ point. For five more centres in smaller cells of InGaZnO₄, In₂O₃ and ZnO, three of them at a mean-value point, the higher cutoff and finer grids changed none by over 4%. In narrower gaps the spin reaches further, and the errors are larger: for Se⁺ in Si, in PBEsol, 512 sites on a mesh changed the nearest Si's coupling by about 20%, and a weaker one by over a factor of two. Each PAW file was tested on a few small radicals or free ions, against all-electron X2C in PySCF in the same functional, with the coupling's operator by our own code. Each isotope below has VASP's error in a for the worst test with s-like spin, and for the worst with pure p or d spin, whose a comes from polarisation alone, where there was such a test. Those errors are percentages of the all-electron HSE06 value, and a positive one lies on the side away from zero. With p or d spin, much of r²SCAN's and PBEsol's difference from HSE06 in a is this error in the core's treatment, so b and the atoms' spins compare the functionals more fairly. The field gradients weren't tested in that way. Quadrupole couplings of B, Zn, Ga, Ge and In may be somewhat off. Searching 47 defects again, with three times the random moves, found a state that was over 0.1 eV lower at 5 of their 154 stable charges (3%), all in oxides.", "definitions": "Couplings are for H = S·A·I, with the state's whole spin S, and include the sign of the isotope's magnetic moment. The isotropic part a is the contact term. The axial part b is half of the dipolar principal value of largest size, so an axial tensor has a + 2b along its axis and a − b across it. At g = 2, 28.0 MHz splits a line by 1 mT. Vzz is the electric field gradient's principal value of largest size, and η is |Vxx − Vyy|/|Vzz|. In the methods other than HSE06, b and Vzz are from the principal values whose axes lie nearest to HSE06's. An atom's spin is the net spin, in electrons, of all the space that is nearer to it than to any other atom, so a vacancy's is shared among its neighbours. The parts by angular momentum are those within its PAW sphere, which misses much of a diffuse orbital and can take in some of a neighbour's. Places are in Å from the defect's middle. They and the axes are in the Cartesian frame of the primitive cell below. A small v is a vacancy.", "notes": ["Spin lies in the d shell of Ru. Except in high-spin d⁵ and octahedral d³, the missing orbital term can change its couplings by up to a factor of three, or even their sign.", "The quadrupole coupling of Al may be somewhat too small, through its PAW file.", "The quadrupole coupling of Ru may be somewhat off, through its PAW file.", "The added Ru has taken a site of Al, and the atom between the sites is the Al that it ousted."], "structure_in_HSE06": {"in_words": "One Al lies between the sites, with 6 O at 1.85 to 1.92 Å, 1 Ru at 2.26 Å and 1 Al at 2.30 Å. One Ru lies 0.33 Å from a 6-fold site of Al, with 6 O at 1.93 to 2.07 Å and 1 Al at 2.26 Å. Those two atoms are 2.26 Å apart.", "atoms_as_element_x_y_z_spin": ["Al 0.01 0.00 1.13 0.00", "Ru -0.01 0.00 -1.13 0.81", "O 1.52 0.03 2.19 0.00", "O -0.80 1.29 2.19 0.00", "O -0.73 -1.34 2.19 0.00", "O 0.78 1.44 0.14 0.01", "O 0.84 -1.39 0.12 0.03", "O -1.63 -0.06 0.12 0.03", "O -0.73 1.38 -2.26 0.06", "O 1.55 -0.08 -2.28 0.04", "O -0.84 -1.34 -2.29 0.01", "Al 0.00 -0.01 3.43 0.00", "Al 0.00 -0.03 -3.66 0.00"]}, "spin_on_all_atoms_by_element": {"HSE06": {"Al": 0.01, "O": 0.18, "Ru": 0.81}, "DD-PBE0": {"Al": 0.01, "O": 0.17, "Ru": 0.82}, "r²SCAN": {"Al": 0.01, "O": 0.21, "Ru": 0.78}, "PBEsol": {"Al": 0.02, "O": 0.25, "Ru": 0.73}}, "isotopes": {"¹⁰¹Ru": {"I": "5/2", "γ/2π_MHz/T": -2.195, "Q_barn": 0.46, "natural_abundance_percent": 17.06, "tests_on_radicals": {"with pure d spin": {"all_electron_a_in_HSE06_MHz": 149, "VASP's_error_percent": {"HSE06": 1, "r²SCAN": 4, "PBEsol": 0}}}}, "²⁷Al": {"I": "5/2", "γ/2π_MHz/T": 11.103, "Q_barn": 0.1466, "natural_abundance_percent": 100.0, "tests_on_radicals": {"with s-like spin": {"all_electron_a_in_HSE06_MHz": 640, "VASP's_error_percent": {"HSE06": -1, "r²SCAN": -5, "PBEsol": 0}}, "with pure p spin": {"all_electron_a_in_HSE06_MHz": -118, "VASP's_error_percent": {"HSE06": 4, "r²SCAN": 11, "PBEsol": -4}}, "VASP's_error_in_b_in_HSE06_percent": 0}}, "¹⁷O": {"I": "5/2", "γ/2π_MHz/T": -5.774, "Q_barn": -0.0256, "natural_abundance_percent": 0.038, "tests_on_radicals": {"with s-like spin": {"all_electron_a_in_HSE06_MHz": -275, "VASP's_error_percent": {"HSE06": 3, "r²SCAN": 15, "PBEsol": 6}}, "with pure p spin": {"all_electron_a_in_HSE06_MHz": -58.8, "VASP's_error_percent": {"HSE06": 5, "r²SCAN": 69, "PBEsol": 19}}, "VASP's_error_in_b_in_HSE06_percent": 2}}}, "about_the_shells": "No symmetry was imposed on the runs. The approximate point group has those of the crystal's operations that keep the nearby atoms within 0.07 Å (0.2 Å in a flexible network, if its bonds match), and the main spins and their couplings within 15%, in HSE06 or on a mesh if one was run. Spins and tensors are averaged over it, since the supercell and its k-point often have less symmetry than the defect. Where they split like nuclei by more than that, the group found is too low. A shell is the nuclei of one element that lie about as far from the defect's middle and whose principal values match within about 5% of the largest, by symmetry or by chance. Its values are their mean, and its place, neighbours and axis are those of one of them. Only the defect's own atoms, those with the most spin and the most strongly coupled are given, and none that lies nearly as close to the defect's image in the next cell. The values are for one frozen structure, whose spin can be gathered on fewer atoms than ESR finds. A real centre that hops or tunnels between like distortions shows their average, and one on another of the host's sites may differ.", "approximate_point_group": "C1", "shells": [{"nucleus": "¹⁰¹Ru", "count": 1, "role": "the defect's own and the one with the most spin in HSE06", "place_Å": "-0.01 0.00 -1.13", "neighbours": "6 O at 1.93 to 2.07 Å and 1 Al at 2.26 Å", "spin_on_each_atom": {"HSE06": 0.809, "DD-PBE0": 0.824, "r²SCAN": 0.781, "PBEsol": 0.732}, "spin_in_its_sphere_in_HSE06": {"s": 0.003, "p": 0.003, "d": 0.783, "f": 0.001}, "isotropic_a_MHz": {"HSE06": 78.6, "DD-PBE0": 88.0, "r²SCAN": 89.5, "PBEsol": 51.4}, "core's_part_of_a_in_HSE06_MHz": 21.1, "axial_b_MHz": {"HSE06": 32.7, "DD-PBE0": 32.9, "r²SCAN": 29.1, "PBEsol": 31.2}, "principal_values_in_HSE06_MHz": [144, 70.0, 21.9], "axis_of_b_in_HSE06": "0.35 0.39 0.85", "quadrupole_coupling_eQVzz/h_MHz": {"HSE06": -188, "DD-PBE0": -189, "r²SCAN": -177, "PBEsol": -179}, "η_in_HSE06": 0.86}, {"nucleus": "²⁷Al", "count": 1, "role": "the defect's own", "place_Å": "0.01 0.00 1.13", "from_the_nearest_atom_with_the_most_spin_Å": 2.26, "neighbours": "6 O at 1.85 to 1.92 Å and 1 Ru at 2.26 Å", "spin_on_each_atom": {"HSE06": -0.002, "DD-PBE0": -0.002, "r²SCAN": -0.003, "PBEsol": -0.001}, "spin_in_its_sphere_in_HSE06": {"s": -0.001, "p": -0.001, "d": -0.001}, "isotropic_a_MHz": {"HSE06": -7.53, "DD-PBE0": -7.38, "r²SCAN": -9.35, "PBEsol": -7.42}, "axial_b_MHz": {"HSE06": 0.96, "DD-PBE0": 1.0, "r²SCAN": 0.75, "PBEsol": 0.85}, "principal_values_in_HSE06_MHz": [-8.51, -8.49, -5.6], "axis_of_b_in_HSE06": "0.07 0.08 0.99", "quadrupole_coupling_eQVzz/h_MHz": {"HSE06": -4.51, "DD-PBE0": -4.31, "r²SCAN": -4.89, "PBEsol": -5.36}, "η_in_HSE06": 0.02}, {"nucleus": "¹⁷O", "count": 1, "place_Å": "-0.73 1.38 -2.26", "from_the_nearest_atom_with_the_most_spin_Å": 1.93, "neighbours": "3 Al at 1.86 to 2.11 Å and 1 Ru at 1.93 Å", "spin_on_each_atom": {"HSE06": 0.058, "DD-PBE0": 0.054, "r²SCAN": 0.068, "PBEsol": 0.077}, "spin_in_its_sphere_in_HSE06": {"s": 0.001, "p": 0.041}, "isotropic_a_MHz": {"HSE06": -4.93, "DD-PBE0": -5.09, "r²SCAN": -9.58, "PBEsol": -3.61}, "core's_part_of_a_in_HSE06_MHz": 7.16, "axial_b_MHz": {"HSE06": -10.7, "DD-PBE0": -10.3, "r²SCAN": -11.7, "PBEsol": -12.7}, "principal_values_in_HSE06_MHz": [-26.4, 6.67, 4.94], "axis_of_b_in_HSE06": "0.91 0.15 -0.39", "quadrupole_coupling_eQVzz/h_MHz": {"HSE06": -3.39, "DD-PBE0": -3.4, "r²SCAN": -3.3, "PBEsol": -3.2}, "η_in_HSE06": 0.78}, {"nucleus": "¹⁷O", "count": 1, "place_Å": "1.55 -0.08 -2.28", "from_the_nearest_atom_with_the_most_spin_Å": 1.93, "neighbours": "3 Al at 1.86 to 2.08 Å and 1 Ru at 1.93 Å", "spin_on_each_atom": {"HSE06": 0.039, "DD-PBE0": 0.037, "r²SCAN": 0.043, "PBEsol": 0.049}, "spin_in_its_sphere_in_HSE06": {"p": 0.023}, "isotropic_a_MHz": {"HSE06": -1.53, "DD-PBE0": -1.62, "r²SCAN": -5.14, "PBEsol": -0.66}, "core's_part_of_a_in_HSE06_MHz": 4.12, "axial_b_MHz": {"HSE06": -7.5, "DD-PBE0": -7.27, "r²SCAN": -7.57, "PBEsol": -8.16}, "principal_values_in_HSE06_MHz": [-16.5, 7.17, 4.78], "axis_of_b_in_HSE06": "-0.04 0.95 -0.30", "quadrupole_coupling_eQVzz/h_MHz": {"HSE06": 4.24, "DD-PBE0": 4.23, "r²SCAN": 4.17, "PBEsol": 4.11}, "η_in_HSE06": 0.65}, {"nucleus": "²⁷Al", "count": 1, "place_Å": "-2.43 1.39 -3.02", "from_the_nearest_atom_with_the_most_spin_Å": 3.37, "neighbours": "6 O at 1.85 to 1.99 Å", "spin_on_each_atom": {"HSE06": 0.004, "DD-PBE0": 0.003, "r²SCAN": 0.004, "PBEsol": 0.005}, "spin_in_its_sphere_in_HSE06": {"s": 0.001, "p": 0.002, "d": 0.001}, "isotropic_a_MHz": {"HSE06": 8.85, "DD-PBE0": 8.43, "r²SCAN": 9.85, "PBEsol": 11.5}, "axial_b_MHz": {"HSE06": 1.31, "DD-PBE0": 1.26, "r²SCAN": 1.41, "PBEsol": 1.54}, "principal_values_in_HSE06_MHz": [11.5, 7.61, 7.47], "axis_of_b_in_HSE06": "0.81 -0.16 0.56", "quadrupole_coupling_eQVzz/h_MHz": {"HSE06": 1.39, "DD-PBE0": 1.42, "r²SCAN": 1.29, "PBEsol": 1.27}, "η_in_HSE06": 0.94}, {"nucleus": "²⁷Al", "count": 1, "place_Å": "2.42 1.39 -3.01", "from_the_nearest_atom_with_the_most_spin_Å": 3.37, "neighbours": "6 O at 1.85 to 1.99 Å", "spin_on_each_atom": {"HSE06": 0.003, "DD-PBE0": 0.003, "r²SCAN": 0.003, "PBEsol": 0.004}, "spin_in_its_sphere_in_HSE06": {"s": 0.001, "p": 0.002, "d": 0.001}, "isotropic_a_MHz": {"HSE06": 7.92, "DD-PBE0": 7.66, "r²SCAN": 8.15, "PBEsol": 8.75}, "axial_b_MHz": {"HSE06": 1.23, "DD-PBE0": 1.2, "r²SCAN": 1.25, "PBEsol": 1.34}, "principal_values_in_HSE06_MHz": [10.4, 6.79, 6.59], "axis_of_b_in_HSE06": "0.61 0.62 -0.49", "quadrupole_coupling_eQVzz/h_MHz": {"HSE06": 1.49, "DD-PBE0": 1.52, "r²SCAN": 1.42, "PBEsol": 1.41}, "η_in_HSE06": 0.64}, {"nucleus": "¹⁷O", "count": 1, "place_Å": "-1.63 -0.06 0.12", "from_the_nearest_atom_with_the_most_spin_Å": 2.05, "neighbours": "4 Al at 1.88 to 2.17 Å and 1 Ru at 2.05 Å", "spin_on_each_atom": {"HSE06": 0.03, "DD-PBE0": 0.028, "r²SCAN": 0.032, "PBEsol": 0.036}, "spin_in_its_sphere_in_HSE06": {"p": 0.015}, "isotropic_a_MHz": {"HSE06": -0.54, "DD-PBE0": -0.55, "r²SCAN": -3.27, "PBEsol": -0.34}, "core's_part_of_a_in_HSE06_MHz": 2.67, "axial_b_MHz": {"HSE06": -4.76, "DD-PBE0": -4.59, "r²SCAN": -4.97, "PBEsol": -5.39}, "principal_values_in_HSE06_MHz": [-10.1, 4.43, 4.0], "axis_of_b_in_HSE06": "-0.39 0.91 -0.12", "quadrupole_coupling_eQVzz/h_MHz": {"HSE06": -3.06, "DD-PBE0": -3.06, "r²SCAN": -2.97, "PBEsol": -2.99}, "η_in_HSE06": 0.36}, {"nucleus": "²⁷Al", "count": 1, "place_Å": "-2.47 1.44 0.89", "from_the_nearest_atom_with_the_most_spin_Å": 3.49, "neighbours": "6 O at 1.80 to 2.12 Å", "spin_on_each_atom": {"HSE06": 0.003, "DD-PBE0": 0.003, "r²SCAN": 0.003, "PBEsol": 0.003}, "spin_in_its_sphere_in_HSE06": {"s": 0.001, "p": 0.001, "d": 0.001}, "isotropic_a_MHz": {"HSE06": 7.2, "DD-PBE0": 6.78, "r²SCAN": 7.62, "PBEsol": 9.25}, "axial_b_MHz": {"HSE06": 1.01, "DD-PBE0": 0.98, "r²SCAN": 1.03, "PBEsol": 1.13}, "principal_values_in_HSE06_MHz": [9.21, 6.27, 6.11], "axis_of_b_in_HSE06": "-0.56 0.64 0.53", "quadrupole_coupling_eQVzz/h_MHz": {"HSE06": 3.07, "DD-PBE0": 3.09, "r²SCAN": 2.96, "PBEsol": 2.97}, "η_in_HSE06": 0.56}], "agreement_between_methods": {"about": "Each is against HSE06. The overlap is 1 − Σ|s − s′|/Σ(|s| + |s′|) over all atoms, and is 1 where their spins are the same. The counts and the mean are over the shells above that have a principal value of 5 MHz or more in HSE06, and the mean is of the changes' sizes, in the principal value whose axis lies nearest to that of HSE06's largest.", "DD-PBE0": {"overlap_of_the_atoms'_spins": 0.99, "shells_with_the_same_sign_of_a": "8 of 8", "same_strongest_shell": true, "mean_change_in_the_largest_principal_value_percent": 4}, "r²SCAN": {"overlap_of_the_atoms'_spins": 0.97, "shells_with_the_same_sign_of_a": "8 of 8", "same_strongest_shell": true, "mean_change_in_the_largest_principal_value_percent": 15}, "PBEsol": {"overlap_of_the_atoms'_spins": 0.92, "shells_with_the_same_sign_of_a": "8 of 8", "same_strongest_shell": true, "mean_change_in_the_largest_principal_value_percent": 14}}, "host_crystal": {"space_group": "R-3c", "primitive_cell_Å": ["-4.7596 0.0000 0.0000", "2.3798 -4.1219 0.0000", "-2.3798 1.3740 4.3321"], "supercell_matrix": [[-2, -3, -1], [0, 2, -1], [3, 0, -1]], "nearest_image_Å": 12.7}, "run_times": ["a rough start in PBEsol or PBEsol+U, an HSE06 relaxation, and the couplings in HSE06 and then in the three other methods, in VASP (191 atoms): 5,305 s on 16 vCPUs (AMD EPYC)."]}